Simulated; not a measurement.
{"formula": "RbAs4O6I", "space_group": "P6/mmm", "property": "Bader charges", "method": {"name": "r²SCAN+rVV10, with Bader's analysis of the density", "program": "our DFT code", "known_error": "In our tests on over 100 crystals, our DFT code's and VASP's mean charges of an element differed by 0.01 e in the median, and by about 0.3 e at most, in perchlorates, where our DFT code's match a calculation with all the electrons."}, "notes": ["A Bader charge is not an oxidation state: in a salt it's usually smaller, and in an alloy it also counts how the atoms share the space.", "Our own script averages the atoms' charges, and gives any maximum of the density on a bond between two like atoms of a non-metal or metalloid to those atoms.", "The values leave out spin–orbit coupling.", "The remaining notes are on the crystal's structure and ground state.", "The gap in r²SCAN+rVV10 is typically 20 to 30% too narrow, by our tests."], "values": {"mean_charges_e": {"Rb": 0.9, "As": 1.73, "O": -1.2, "I": -0.6}, "mean_basin_volumes_Å3": {"Rb": 25.7, "As": 15.6, "O": 15.3, "I": 42.5}}, "structure": {"cell": {"a": 5.289, "c": 9.19}, "sites": [["Rb", "1a", 0, 0, 0], ["As", "4h", "1/3", "2/3", 0.2884], ["O", "6i", 0.5, 0, 0.1826], ["I", "1b", 0, 0, 0.5]], "relaxed_in": "r²SCAN+rVV10", "starting_structure": "a calculated one, made by putting other elements into a structure from the Materials Project or the Crystallography Open Database and relaxing it with the learned potential PET-OMat"}, "ground_state": {"method": "r²SCAN+rVV10", "program": "our DFT code", "energy_above_hull_meV_per_atom": 0, "magnetic_order": "none"}, "run_times": {"this_property": ["Our DFT code, r²SCAN+rVV10 single point with Bader charges (12 atoms, 196 k-points): 22 s on 4 vCPUs (Intel Xeon)."]}}